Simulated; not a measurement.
{"formula": "Au8Zn3", "space_group": "C2/m", "property": "orbital make-up of the electronic states", "method": {"name": "r²SCAN, with Löwdin's projections of the states", "program": "our DFT code", "known_error": "In our tests on 61 crystals, our DFT code and VASP agreed within 0.05 eV on a centre and 1 point on a share nine times in ten, but another choice of orbitals often changes a share by 10 to 60% of itself, and typically moves a centre by 0.1 eV, or by 0.3 for an early metal's d and 0.7 for a metal's p."}, "notes": ["Our DFT code projects the states on free atoms' orbitals, made orthogonal by Löwdin's method, and our own script averages over energy, so counts and shares are approximate.", "A shell's centre is the mean energy of the middle 80% of its filled states, over all its element's atoms, and its marks are the means around their 10% and 90% points. Its count includes its share of the bonds, so a formally empty shell has one too.", "In our tests against measurement (in arXiv:1505.05245 and arXiv:2007.11150), r²SCAN put the d states of Zn and Cd 1.6 to 3.2 eV too high.", "Energies are from the Fermi level, and states are counted down to −12 eV, or −17 for Zn 3d. A shell may have gaps between its marks, so its centre is a mean and needn't be a level. Weight in a distant band can pull a mark far out, and the centre too.", "Densities of states are of both spins, and are converged to about 5%, except beside narrow peaks and in dips. Those at the Fermi level are averaged over about 0.1 eV, so beside a steep edge they take in its tail.", "These states are calculated without spin–orbit coupling, which would split Au 5d."], "caution": "Some of these results are doubtful; see the notes after them.", "values": {"filled_shells": {"Au 5d": {"electrons_per_atom": 9.8, "centre_eV": -4.67, "lower_mark_eV": -6.7, "upper_mark_eV": -2.8}, "Zn 3d": {"electrons_per_atom": 10.0, "centre_eV": -7.74, "lower_mark_eV": -8.1, "upper_mark_eV": -6.6}}, "states_at_the_fermi_level_per_eV_per_atom": 0.24, "mean_states_per_eV_per_atom_in_ranges_from_the_fermi_level": {"−1.5 to 0 eV": 0.28, "−0.3 to 0 eV": 0.25, "0 to 0.3 eV": 0.23, "0 to 1.5 eV": 0.24}, "shares_at_the_fermi_level_percent": {"Au 5d": 18, "Zn 3d": 1, "the rest": 81}, "states_at_the_fermi_level_per_eV_per_atom_of_its_element": {"Au 5d": 0.06, "Zn 3d": 0.005}}, "structure": {"cell": {"a": 9.669, "b": 3.629, "c": 10.852, "beta": 106.54}, "sites": [["Au", "4i", 0.2017, 0, 0.2799], ["Au", "4i", 0.2924, 0, 0.9182], ["Au", "4i", 0.3762, 0, 0.5473], ["Au", "4i", 0.4567, 0, 0.1861], ["Zn", "2a", 0, 0, 0], ["Zn", "4i", 0.0906, 0, 0.6356]], "relaxed_in": "r²SCAN", "starting_structure": "a calculated one from the Alexandria database"}, "ground_state": {"method": "r²SCAN", "program": "our DFT code", "energy_above_hull_meV_per_atom": 14, "magnetic_order": "none"}, "notes_on_the_results": {"notes": ["Within 1.5 eV of the Fermi level the density of states, per eV and atom and averaged over about 0.1 eV, is highest (0.29) at −0.80 eV. Within 1.5 eV of the Fermi level it is lowest (0.22) at +0.45 eV.", "The rest of the states lies in shells that aren't named, such as most elements' outer s, or in no orbital, as between the atoms. At the Fermi level it is so large that the named shells are a poor description. Most metals' empty p shells aren't projected on, so their neighbours' counts and shares take in part of that weight."]}, "run_times": {"this_property": ["Our DFT code, r²SCAN single point with density of states (11 atoms, 11×11×11 k-mesh, 20×20×20 k-mesh for the density of states): 3.1 min on 16 vCPUs (AMD EPYC)."]}}